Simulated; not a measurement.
{"formula": "C16H12Cl3FeN2O2", "space_group": "P-1", "property": "electric field gradients and quadrupole couplings", "method": {"name": "r²SCAN+rVV10", "program": "dft", "known_error": "In our tests on 74 crystals, none a known magnet or with a U, 83 quadrupole couplings lay typically 10% from the measured ones, but small ones can be far off, and in four salts with nearly degenerate d orbitals Fe's Mössbauer splittings were mostly 1.6 to 3 times too large."}, "notes": ["The gradients are for atoms at rest. Vzz is the tensor's principal value of largest size. A coupling is the size of eQVzz/h, for the isotope's tabulated quadrupole moment Q (Stone, IAEA, INDC(NDS)-0833, 2021). A site's number counts its element's sites in the structure's order.", "The gradients are those of the magnetic state, whose order, uneven filling of the orbitals or slight distortion can give a site a gradient or an asymmetry that the structure's symmetry forbids. Where it makes a site's atoms differ, the largest is given. An NQR line leaves out the hyperfine field of that order, which would split it.", "Our tests had no ²H, and no ¹⁴N in a molecule. Where water or a CH₃, NH₃ or NH₄ group turns, a measured coupling is an average, and can be far smaller.", "The remaining notes are on the crystal's structure and ground state.", "Without a U, the gap in r²SCAN+rVV10 of a compound with moments on an open d shell can be several times too narrow.", "r²SCAN+rVV10 can choose the wrong magnetic order, or give one to a crystal that really has none."], "caution": "Some of these results are doubtful; see the notes after them.", "values": {"sites": {"N1": {"Vzz_1e21_V_per_m2": -5.91, "asymmetry": 0.07, "isotope": "14N", "quadrupole_coupling_size_MHz": 2.92, "highest_NQR_line_MHz": 2.24}, "N2": {"Vzz_1e21_V_per_m2": -5.28, "asymmetry": 0.28, "isotope": "14N", "quadrupole_coupling_size_MHz": 2.61, "highest_NQR_line_MHz": 2.14}, "H1": {"Vzz_1e21_V_per_m2": 2.9, "asymmetry": 0.06, "isotope": "2H", "quadrupole_coupling_size_MHz": 0.201, "highest_NQR_line_MHz": 0.153}, "H2": {"Vzz_1e21_V_per_m2": 2.57, "asymmetry": 0.08, "isotope": "2H", "quadrupole_coupling_size_MHz": 0.178, "highest_NQR_line_MHz": 0.137}, "H3": {"Vzz_1e21_V_per_m2": 2.84, "asymmetry": 0.07, "isotope": "2H", "quadrupole_coupling_size_MHz": 0.196, "highest_NQR_line_MHz": 0.151}, "H4": {"Vzz_1e21_V_per_m2": 2.86, "asymmetry": 0.07, "isotope": "2H", "quadrupole_coupling_size_MHz": 0.197, "highest_NQR_line_MHz": 0.151}, "H5": {"Vzz_1e21_V_per_m2": 2.69, "asymmetry": 0.03, "isotope": "2H", "quadrupole_coupling_size_MHz": 0.186, "highest_NQR_line_MHz": 0.141}, "H6": {"Vzz_1e21_V_per_m2": 2.83, "asymmetry": 0.08, "isotope": "2H", "quadrupole_coupling_size_MHz": 0.195, "highest_NQR_line_MHz": 0.151}, "H7": {"Vzz_1e21_V_per_m2": 2.6, "asymmetry": 0.08, "isotope": "2H", "quadrupole_coupling_size_MHz": 0.18, "highest_NQR_line_MHz": 0.138}, "H8": {"Vzz_1e21_V_per_m2": 2.67, "asymmetry": 0.08, "isotope": "2H", "quadrupole_coupling_size_MHz": 0.184, "highest_NQR_line_MHz": 0.142}, "H9": {"Vzz_1e21_V_per_m2": 2.65, "asymmetry": 0.03, "isotope": "2H", "quadrupole_coupling_size_MHz": 0.183, "highest_NQR_line_MHz": 0.139}, "H10": {"Vzz_1e21_V_per_m2": 2.72, "asymmetry": 0.07, "isotope": "2H", "quadrupole_coupling_size_MHz": 0.188, "highest_NQR_line_MHz": 0.144}, "H11": {"Vzz_1e21_V_per_m2": 2.72, "asymmetry": 0.06, "isotope": "2H", "quadrupole_coupling_size_MHz": 0.188, "highest_NQR_line_MHz": 0.144}, "H12": {"Vzz_1e21_V_per_m2": 2.82, "asymmetry": 0.06, "isotope": "2H", "quadrupole_coupling_size_MHz": 0.195, "highest_NQR_line_MHz": 0.149}, "Fe": {"Vzz_1e21_V_per_m2": -7.47, "asymmetry": 0.24}, "C1": {"Vzz_1e21_V_per_m2": 2.9, "asymmetry": 0.23}, "C2": {"Vzz_1e21_V_per_m2": -3.05, "asymmetry": 0.59}, "C3": {"Vzz_1e21_V_per_m2": 3.74, "asymmetry": 0.24}, "C4": {"Vzz_1e21_V_per_m2": 2.23, "asymmetry": 0.19}, "C5": {"Vzz_1e21_V_per_m2": 1.58, "asymmetry": 0.46}, "C6": {"Vzz_1e21_V_per_m2": 1.4, "asymmetry": 0.49}, "C7": {"Vzz_1e21_V_per_m2": 3.17, "asymmetry": 0.96}, "C8": {"Vzz_1e21_V_per_m2": 2.5, "asymmetry": 0.1}, "C9": {"Vzz_1e21_V_per_m2": 2.67, "asymmetry": 0.05}, "C10": {"Vzz_1e21_V_per_m2": 3.86, "asymmetry": 0.29}, "C11": {"Vzz_1e21_V_per_m2": -3.12, "asymmetry": 0.32}, "C12": {"Vzz_1e21_V_per_m2": 2.55, "asymmetry": 0.38}, "C13": {"Vzz_1e21_V_per_m2": 2.67, "asymmetry": 0.45}, "C14": {"Vzz_1e21_V_per_m2": -3.25, "asymmetry": 0.98}, "C15": {"Vzz_1e21_V_per_m2": 2.47, "asymmetry": 0.14}, "C16": {"Vzz_1e21_V_per_m2": 3.18, "asymmetry": 0.28}, "O1": {"Vzz_1e21_V_per_m2": 12.7, "asymmetry": 0.57, "isotope": "17O", "quadrupole_coupling_size_MHz": 7.84, "highest_NQR_line_MHz": 2.23}, "O2": {"Vzz_1e21_V_per_m2": 12.5, "asymmetry": 0.84, "isotope": "17O", "quadrupole_coupling_size_MHz": 7.76, "highest_NQR_line_MHz": 2.11}, "Cl1": {"Vzz_1e21_V_per_m2": 35.1, "asymmetry": 0.05, "Vzz_axis": "towards a neighbouring C", "isotope": "35Cl", "quadrupole_coupling_size_MHz": 69.4, "highest_NQR_line_MHz": 34.7}, "Cl2": {"Vzz_1e21_V_per_m2": 8.52, "asymmetry": 0.37, "Vzz_axis": "towards a neighbouring Fe", "isotope": "35Cl", "quadrupole_coupling_size_MHz": 16.8, "highest_NQR_line_MHz": 8.61}, "Cl3": {"Vzz_1e21_V_per_m2": 34.7, "asymmetry": 0.09, "Vzz_axis": "towards a neighbouring C", "isotope": "35Cl", "quadrupole_coupling_size_MHz": 68.5, "highest_NQR_line_MHz": 34.3}}}, "structure": {"cell": {"a": 7.074, "b": 9.173, "c": 13.011, "alpha": 106.41, "beta": 100.18, "gamma": 95.03}, "sites": [["N", "2i", 0.1265, 0.2819, 0.0528], ["N", "2i", 0.1631, 0.2159, 0.8468], ["H", "2i", 0.0505, 0.3777, 0.5445], ["H", "2i", 0.1378, 0.4577, 0.1936], ["H", "2i", 0.119, 0.4906, 0.7211], ["H", "2i", 0.2018, 0.3008, 0.3846], ["H", "2i", 0.1526, 0.4479, 0.919], ["H", "2i", 0.3311, 0.0509, 0.572], ["H", "2i", 0.3224, 0.2341, 0.7323], ["H", "2i", 0.3584, 0.4627, 0.0959], ["H", "2i", 0.4136, 0.2741, 0.0377], ["H", "2i", 0.385, 0.4063, 0.8947], ["H", "2i", 0.4085, 0.1582, 0.2422], ["H", "2i", 0.4643, 1.0197, 0.9006], ["Fe", "2i", 0.0355, 0.8954, 0.0856], ["C", "2i", 0.0004, 0.2667, 0.4837], ["C", "2i", 0.0201, 0.0821, 0.3117], ["C", "2i", 0.0578, 0.3495, 0.1357], ["C", "2i", 0.0852, 0.224, 0.3941], ["C", "2i", 0.1228, 0.7061, 0.842], ["C", "2i", 0.1328, 0.0179, 0.6743], ["C", "2i", 0.15, 0.8324, 0.5044], ["C", "2i", 0.196, 0.6062, 0.7606], ["C", "2i", 0.2152, 0.9735, 0.5816], ["C", "2i", 0.2109, 0.164, 0.7536], ["C", "2i", 0.2221, 0.8574, 0.8948], ["C", "2i", 0.2559, 0.3659, 0.9198], ["C", "2i", 0.3046, 0.3511, 0.0346], ["C", "2i", 0.3638, 0.6545, 0.7319], ["C", "2i", 0.3897, 0.9033, 0.8622], ["C", "2i", 0.4606, 0.8037, 0.7813], ["O", "2i", 0.0987, 0.0483, 0.226], ["O", "2i", 0.1534, 0.958, 0.9699], ["Cl", "2i", 0.2491, 0.7782, 0.3885], ["Cl", "2i", 0.2811, 0.752, 0.1179], ["Cl", "2i", 0.4556, 0.5263, 0.6332]], "relaxed_in": "r²SCAN+rVV10", "starting_structure": "a measured one from the Crystallography Open Database"}, "ground_state": {"method": "r²SCAN+rVV10", "program": "dft", "energy_above_hull_meV_per_atom": 280, "magnetic_order": "antiferromagnetic"}, "notes_on_the_results": {"notes": ["By Löwdin's projections, Cl1's p orbital along the axis of Vzz holds 1.27 electrons, and the two across it 1.94 each on average; Cl2's p orbital along the axis of Vzz holds 1.79 electrons, and the two across it 1.92 each on average; Cl3's p orbital along the axis of Vzz holds 1.28 electrons, and the two across it 1.94 each on average. These counts move charge from anions to cations, so they compare only between sites with like neighbours, and to about 0.03 electron. In our tests such counts followed large changes of a gradient, but not always those of about 10%.", "Where the asymmetry is near 1, Vzz's sign and axis say little.", "The remaining notes are on the crystal's structure and ground state.", "Its volume ends 5% smaller than in the measured structure from which it began. The calculation leaves out thermal and zero-point expansion."]}, "run_times": {"this_property": ["r²SCAN+rVV10 single point with electric field gradients (144 atoms, 36 k-points, spin-polarised): 8.3 min on 16 vCPUs (Intel Xeon).", "r²SCAN+rVV10 single point (144 atoms, 36 k-points, spin-polarised): 9.8 min on 16 vCPUs (Intel Xeon).", "Together these used 4.8 vCPU-hours."]}}